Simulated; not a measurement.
{"property": "capture of carriers at a defect's level", "host": "monoclinic HfO₂", "formula": "HfO2", "space_group": "P2_1/c", "defect": "Ca on a site of Hf next to an interstitial H", "symbol": "Ca_Hf–H_i", "level": "(-2/-3)", "method": "Every value is calculated by DFT, and not measured, in our plane-wave PAW DFT code. Each is under its method's name: the screened hybrid HSE06; DD-r²SCAN, which is r²SCAN with a share of 1/ε∞ = 0.22 of unscreened exact exchange; the middle-range hybrid HISS; or plain r²SCAN, whose gap is too narrow. The cell has 144 sites, on r²SCAN's lattice, with one mean-value k-point and smooth cutoffs centred on 510 eV (HSE06 and HISS) and 540 eV (DD-r²SCAN and r²SCAN). Each charge's start came from a search of many sites, shapes and spins in r²SCAN and HSE06, on an earlier build. HSE06 relaxed those starts. To find two states that a downhill path joins, one charge's structure is then given the other charge and relaxed. Each method relaxed both states at those spins, and followed each along the line through the minima, with closed shells kept unpolarised. Lower electronic states were searched for at both minima's structures, and not at the other points. The points take a looser SCF tolerance than the default, which moved a test's energy by under 0.2 meV. Where the carrier leaves its orbital on the defect, the difference of the two curves is extended as a straight line. Levels have Kumagai and Oba's correction (Phys. Rev. B 89, 195205), and count from that method's own band edges. The ions beyond the cell are added, as a second vibration that a point charge displaces, to the relaxation energies, Huang–Rhys factors, light, barriers and cross-sections. Cross-sections follow Alkauskas, Yan and Van de Walle (Phys. Rev. B 90, 075202), on each method's anharmonic curves. All take HSE06's electron–phonon coupling with the bands within 26 meV of the edge, uncorrected for the cell's charge, and a point charge's Sommerfeld factor at HSE06's harmonic mean mass. That analysis is by our own code. There is no spin–orbit coupling, dispersion term, vibrational entropy or narrowing of the gap by vibrations.", "lab_check": {"result": "This kind missed most of the marks that were set before it was compared with measurements. Only its levels passed. The figures are HSE06's, mostly for Si, Ge and GaN, and no gate oxide or silicon nitride was checked.", "levels": "Passed in HSE06 and DD-r²SCAN, and missed in the other two. 55 of 57 were found, and missed by 0.13 eV on average (10% of the gap), and by up to 0.67. DD-r²SCAN's missed by 0.13, HISS's by 0.18 and r²SCAN's by 0.28. Differences within a host missed by 0.14 eV, which is 90% of their mean size, though those over 0.2 eV had the right sign in 93% of pairs. The only three in oxides (Ga₂O₃ and ZnO) were all about 0.4 eV too shallow (34 to 71% of their depth). HSE06's gaps of GaN and AlN are 8% too narrow, and the other hybrids' 5 to 16% too wide. Oxides' gaps may be further off.", "relaxation_energies": "Missed. 20 were too large by 0.17 eV on average (53% of the measured mean), as an offset and not a factor, and the other hybrids' were larger still. In GaN about 0.07 eV of that comes from how the measured ones are defined. Changes within a host were good to 28%, and those over 0.1 eV had the right sign in 96% of pairs. Ten phonon energies were 37% too low, largely as they leave out the ions beyond the cell.", "light": "Missed. All 16 energies were too low, by 0.45 eV on average (17%; DD-r²SCAN's missed by 12% and HISS's by 11%) and by up to 1.3 in ZnO, though changes over 0.2 eV within a host all had the right sign. Ten widths in GaN were within 11% on average, but their order was unreliable.", "cross_sections": "Missed badly. 30 of 44 got a value. The 16 that release under three times their relaxation energy were off by a median factor of 10, and by up to 10⁵. The other 14 were off by a median factor of about 6,000, and by up to 10¹⁰ or more, nearly all too low, as were all 7 at attractive centres.", "barriers": "Missed. The cross-sections' own had a value for only 11, which missed by 0.02 eV on average, or as much as their size. Of the 16 classical barriers on the curves, 8 were under 0.1 eV, and the rest were 0.12 to 2.3 eV. So a high barrier or a small cross-section here doesn't show that the real capture is slow."}, "known_error": "A random sample, of 69 levels of 25 defects, was repeated in HSE06 in a cell about twice as large, at one k-point. In gaps over 2 eV the levels moved by 0.3% of the gap on average, the relaxation energies by 1.5% of their mean and the barriers by 5% of theirs. In narrower gaps those were 1.3%, 7% and 27%, the last mostly in a few cases. Cross-sections typically moved under twofold, but at worst by over 10⁵ (in Ge). By the later, fuller set of those repeats, about one in nine distances between the minima, and one in seven Huang–Rhys factors, moved by 10% or more. Searching 26 crossings in all coordinates changed their barriers by about 20% of their mean, and lowered 5 by over 0.1 eV. In a small cell, VASP's HSE06 repeated 172 sums of the two relaxation energies to 0.3% of their mean in the wider gaps, and to 0.5% in the narrower. In one more it ended in another electronic state, and was 55% higher. A barrier that rests on an extended curve is rough. Searching 61 defects again, with three times the random moves, found a lower state at 7 of their 183 stable charges (4%).", "definitions": "Q is the mass-weighted distance along the straight line from the higher charge's minimum (x = 0) to the lower's (x = 1). A charge's relaxation energy is its energy at the other's structure above its own minimum. Its phonon energy is from the cell's curvature along Q about that minimum, and its Huang–Rhys factor counts the phonons in its relaxation. A barrier on the curves is the least classical energy at which the two states meet, with the carrier at its band's edge. Tunnelling or a crossing off the line can make a real activation energy far lower, and a repulsive centre's field adds to it. Marcus's is (released − λ)²/4λ, for the mean relaxation energy λ, where the two are within twofold. A capture is inverted if it releases more than the final charge's relaxation energy. Light's energies are vertical ones, between the level and that band's edge. They're given where they lie in the gap and both charges keep the carrier on the defect, and don't show that it glows. A width is at half height, for a Gaussian. It takes one vibration along the line for all those in the cell, and so is narrower than they would give wherever soft and stiff ones both take part. A cross-section is for direct capture by many phonons alone, into one final structure, and is the coefficient over √(3kT/m), with the density-of-states mass. It leaves out capture through excited or hydrogen-like states, other vibrations, Auger capture and light, so a real one can be far larger. The carrier is taken to be in its band, though many oxides trap holes by themselves. A host's atom between the sites, with an empty site beside it, has sometimes just swung aside by about 1 Å, with its bonds whole. A small v is a vacancy.", "notes_with_values_in_HSE06_unless_they_name_another_method": ["In this host HSE06 traps a hole with no defect, about 0.11 eV from its band's edge. So a defect binds one only by as much as its level is deeper than that.", "Some of these results are doubtful; see the notes after them."], "band_gap_eV": {"HSE06": 5.72, "DD-r²SCAN": 6.58, "HISS": 6.58, "r²SCAN": 4.59}, "level_above_valence_band_eV": {"HSE06": 3.01, "DD-r²SCAN": 3.51, "HISS": 3.62, "r²SCAN": 2.31}, "distance_between_the_minima_u½Å": {"HSE06": 4.18, "DD-r²SCAN": 4.14, "HISS": 4.14, "r²SCAN": 4.2}, "longest_move_of_an_atom_Å": {"HSE06": 0.54, "DD-r²SCAN": 0.51, "HISS": 0.56, "r²SCAN": 0.53}, "part_of_each_relaxation_energy_from_ions_beyond_the_cell_eV": 0.28, "states": [{"charge": -2, "net_spin_μB": 1, "structure_in_HSE06": "One Ca lies on a 7-fold site of Hf, with 7 O at 2.20 to 2.38 Å and 1 H at 2.60 Å. One H lies between the sites, with 1 O at 1.73 Å. Those two atoms are 2.60 Å apart.", "relaxation_energy_eV": {"HSE06": 1.68, "DD-r²SCAN": 1.79, "HISS": 1.91, "r²SCAN": 1.51}, "phonon_energy_meV": {"HSE06": 27, "DD-r²SCAN": 29, "HISS": 30, "r²SCAN": 26}, "Huang_Rhys_factor": {"HSE06": 55.0, "DD-r²SCAN": 56.0, "HISS": 58.0, "r²SCAN": 51.0}}, {"charge": -3, "net_spin_μB": 0, "structure_in_HSE06": "One Ca lies on a 7-fold site of Hf, with 7 O at 2.21 to 2.42 Å. One H lies between the sites, with 2 Hf at 2.00 to 2.02 Å and 4 O at 2.22 to 2.25 Å. Those two atoms are 2.90 Å apart.", "relaxation_energy_eV": {"HSE06": 2.25, "DD-r²SCAN": 2.27, "HISS": 2.3, "r²SCAN": 2.11}, "phonon_energy_meV": {"HSE06": 35, "DD-r²SCAN": 36, "HISS": 37, "r²SCAN": 34}, "Huang_Rhys_factor": {"HSE06": 59.0, "DD-r²SCAN": 58.0, "HISS": 57.0, "r²SCAN": 57.0}}], "electron_capture": {"reaction": "Ca_Hf–H_i(-2) + e⁻ → Ca_Hf–H_i(-3)", "centre": "repulsive", "energy_released_eV": {"HSE06": 2.71, "DD-r²SCAN": 3.07, "HISS": 2.95, "r²SCAN": 2.28}, "barrier_on_the_curves_eV": {"HSE06": 0.03, "HISS": 0.07, "r²SCAN": 0.0}, "Marcus's_barrier_eV": {"HSE06": 0.07, "DD-r²SCAN": 0.13, "HISS": 0.08, "r²SCAN": 0.03}, "emitted_light_eV": {"HSE06": 0.46, "DD-r²SCAN": 0.8, "HISS": 0.65, "r²SCAN": 0.16}, "its_width_at_0_K_eV": {"DD-r²SCAN": 0.62}, "absorbed_light_that_frees_the_carrier_eV": {"HSE06": 4.39, "DD-r²SCAN": 4.86, "HISS": 4.87, "r²SCAN": 3.79}, "doubts_on_the_cross_section": "With the coupling at Ca_Hf–H_i(-2) instead, HSE06 gives 1e-23 cm².", "direct_multiphonon_cross_section_at_300_K_cm²": {"HSE06": 8.5e-19, "DD-r²SCAN": 1.3e-19, "HISS": 3.1e-19, "r²SCAN": 1.8e-18}, "its_range_among_the_hybrids_in_decades": 0.8, "in_HSE06": {"coupling_eV_per_u½Å": 0.018, "coupling_taken_at": "Ca_Hf–H_i(-3)", "Sommerfeld_factor_at_300_K": 0.00016, "coefficient_at_300_K_cm³_per_s": 7.9e-12, "cross_section_cm²": {"150 K": 4.6e-20, "450 K": 3.2e-18}, "its_activation_energy_near_300_K_eV": 0.09}}, "hole_capture": {"reaction": "Ca_Hf–H_i(-3) + h⁺ → Ca_Hf–H_i(-2)", "centre": "attractive", "energy_released_eV": {"HSE06": 3.01, "DD-r²SCAN": 3.51, "HISS": 3.62, "r²SCAN": 2.31}, "barrier_rests_on_an_extended_curve_in": "HSE06, HISS and r²SCAN", "Marcus's_barrier_eV": {"HSE06": 0.14, "DD-r²SCAN": 0.27, "HISS": 0.27, "r²SCAN": 0.03}, "emitted_light_eV": {"HSE06": 1.33, "DD-r²SCAN": 1.72, "HISS": 1.71, "r²SCAN": 0.8}, "its_width_at_0_K_eV": {"HSE06": 0.53, "DD-r²SCAN": 0.55, "HISS": 0.57, "r²SCAN": 0.49}, "absorbed_light_that_frees_the_carrier_eV": {"HSE06": 5.26, "DD-r²SCAN": 5.78, "HISS": 5.93, "r²SCAN": 4.42}, "doubts_on_the_cross_section": "With the coupling at Ca_Hf–H_i(-3) instead, HSE06 gives 4.6e-20 cm². An attractive centre often captures much faster through its hydrogen-like states. A value over 1.4e-14 cm² passes what s-wave scattering allows at 300 K, so it only shows that the capture is very fast.", "direct_multiphonon_cross_section_at_300_K_cm²": {"HSE06": 9.5e-17, "DD-r²SCAN": 2.6e-19, "HISS": 7.6e-19, "r²SCAN": 6.4e-14}, "its_range_among_the_hybrids_in_decades": 2.6, "in_HSE06": {"coupling_eV_per_u½Å": 0.044, "coupling_taken_at": "Ca_Hf–H_i(-2)", "Sommerfeld_factor_at_300_K": 45.0, "coefficient_at_300_K_cm³_per_s": 6.3e-10, "cross_section_cm²": {"150 K": 4.3e-17, "450 K": 3.1e-16}, "its_activation_energy_near_300_K_eV": 0.06}}, "agreement_between_methods": {"the_level_lies": {"in the gap's upper half": "HSE06, DD-r²SCAN, HISS and r²SCAN"}, "the_lower_barrier_on_the_curves_is": {"the electron's": "HSE06, DD-r²SCAN, HISS and r²SCAN"}, "the_electron's_capture_is": {"inverted": "HSE06, DD-r²SCAN, HISS and r²SCAN"}, "the_hole's_capture_is": {"inverted": "HSE06, DD-r²SCAN, HISS and r²SCAN"}, "range_of_λ_among_the_hybrids_as_percent_of_its_mean": 7}, "atoms_in_HSE06": {"orbital_that_takes_the_carrier": "By Löwdin's projections at x = 0.4 and one k-point, which can make like atoms differ, it has 39% on H1 (mostly s), 15% on O1 (mostly p), 15% on Hf1 (mostly d) and 6% on O3 (mostly p), and 2% on the half of the atoms that is furthest from the defect.", "bonds_and_near_distances_that_change_most_Å_from_-2_to_-3": ["H1–O1 1.73 → 2.25", "Hf2–H1 2.489 → 2.023", "Hf1–H1 2.171 → 1.999", "Hf2–O12 2.240 → 2.367", "Hf2–O13 2.122 → 2.245", "O10–Hf3 2.215 → 2.101", "Hf2–O10 2.168 → 2.246"], "columns": "atom | place at x = 0, in Å from the defect's middle | move to x = 1, in Å | moments at x = 0 and 1, in μB | Bader charges likewise", "nearest_atoms": ["Ca1 | -1.18 -0.12 0.54 | 0.07 0.04 -0.01 | 0.02 0.00 | 1.58 1.59", "H1 | 1.18 0.12 -0.54 | 0.40 0.24 0.06 | 0.37 0.00 | -0.04 -0.55", "O1 | 0.68 1.00 0.87 | -0.24 0.36 0.32 | 0.17 0.00 | -1.30 -1.34", "Hf1 | 2.16 0.27 -2.47 | 0.00 0.02 0.08 | 0.15 0.00 | 2.71 2.69", "O2 | 0.05 -1.81 -0.21 | 0.00 -0.01 0.00 | 0.03 0.00 | -1.34 -1.35", "O3 | 1.07 1.91 -1.87 | 0.01 0.07 -0.09 | 0.06 0.00 | -1.36 -1.36", "O4 | 2.90 -1.24 -1.11 | 0.02 -0.04 -0.01 | 0.05 0.00 | -1.41 -1.41", "O5 | -1.86 1.42 -0.99 | 0.01 0.01 -0.01 | 0.00 0.00 | -1.40 -1.41", "O6 | -0.36 -0.83 2.58 | 0.03 -0.03 -0.04 | 0.00 0.00 | -1.35 -1.35", "O7 | -2.83 -1.36 1.62 | 0.02 0.01 -0.01 | 0.00 0.00 | -1.41 -1.41", "O8 | -2.34 1.49 1.78 | -0.03 0.00 0.01 | 0.00 0.00 | -1.40 -1.39", "O9 | -2.36 -1.27 -1.19 | 0.01 0.01 0.00 | 0.00 0.00 | -1.41 -1.41", "Hf2 | 1.78 2.46 0.09 | -0.07 -0.15 -0.05 | 0.02 0.00 | 2.75 2.68", "O10 | 3.35 1.33 -0.88 | 0.15 0.04 -0.04 | 0.02 0.00 | -1.41 -1.41", "O11 | 0.14 1.80 3.43 | -0.08 -0.09 0.19 | 0.01 0.00 | -1.36 -1.35", "O12 | 2.87 4.02 -1.10 | 0.01 0.00 -0.01 | 0.00 0.00 | -1.41 -1.41", "O13 | 2.41 3.91 1.51 | 0.01 -0.04 -0.01 | 0.00 0.00 | -1.41 -1.41", "Hf3 | 4.41 2.86 -2.08 | 0.01 0.00 -0.01 | 0.00 0.00 | 2.76 2.76"]}, "curves_in_HSE06": {"columns": "x | Q in u½Å | the cell's energy in eV above its own minimum, of Ca_Hf–H_i(-2) | of Ca_Hf–H_i(-3). Brackets mark a point that the curve leaves out, as one charge's electrons are changing their state there or before it, and a dash one that wasn't obtained.", "points": ["-1.19 | -4.97 | 2.576 | –", "-0.89 | -3.71 | 1.410 | (4.943)", "-0.60 | -2.52 | 0.620 | 4.003", "-0.31 | -1.29 | 0.155 | 2.997", "0.00 | 0.00 | 0.000 | 1.966", "0.20 | 0.84 | 0.058 | 1.346", "0.40 | 1.67 | 0.229 | 0.804", "0.60 | 2.51 | 0.508 | 0.377", "0.80 | 3.34 | 0.896 | 0.099", "1.00 | 4.18 | 1.396 | 0.000", "1.24 | 5.19 | 2.149 | 0.157", "1.47 | 6.13 | (2.986) | 0.614", "1.70 | 7.09 | (3.888) | 1.409", "1.93 | 8.08 | – | 2.603"]}, "host_crystal": {"primitive_cell_Å": ["5.1136 0.0000 -0.0068", "0.0000 5.1816 0.0000", "-0.8647 0.0000 5.2237"], "supercell_matrix": [[-1, 2, -1], [1, 2, 1], [2, -1, -1]], "nearest_image_Å": 12.4, "means_over_directions_in_r²SCAN": {"optical_permittivity": 4.55, "static_permittivity": 17.6, "mean_longitudinal_optical_phonon_meV": 83}, "masses_of_one_band_and_valley_in_HSE06": {"electron": {"density_of_states": 1.6, "harmonic_mean": 1.3}, "hole": {"density_of_states": 3.1, "harmonic_mean": 2.7}}}, "notes_on_the_results": {"notes_with_values_in_HSE06_unless_they_name_another_method": ["This Ca_Hf–H_i(-2) lies 0.40 eV above the lowest that was found at that charge, and so is metastable. The level between the two charges' lowest states is at 3.41 eV from the valence band's edge.", "Ca_Hf–H_i(-2) is never the lowest charge (a negative U), by at least 1.20 eV: -1 and -3 are equal at 4.61 eV from the valence band's edge.", "In the search for starts this pair at -3 lay above its separated parts at every Fermi level, so there it isn't bound, and would last only while they can't move."]}, "run_times": ["HSE06 relaxation and search for lower electronic states in our DFT code, 4 runs (145 atoms): 28 to 40 s each on one H100.", "HSE06 in our DFT code: both charges' relaxations, the points of both curves, and the searches for lower electronic states (145 atoms): 246 s on one H100.", "HSE06 relaxation of the perfect supercell, and band edges in the primitive cell, in our DFT code (144 atoms): 19 s on one H200.", "HSE06 electron–phonon couplings with the band edges in our DFT code (145 atoms): 187 s on one H100.", "DD-r²SCAN in our DFT code: both charges' relaxations, the points of both curves, and the searches for lower electronic states (145 atoms): 285 s on one H100.", "DD-r²SCAN relaxation of the perfect supercell, and band edges in the primitive cell, in our DFT code (144 atoms): 17 s on one H200.", "HISS in our DFT code: both charges' relaxations, the points of both curves, and the searches for lower electronic states (145 atoms): 296 s on one H100.", "HISS relaxation of the perfect supercell, and band edges in the primitive cell, in our DFT code (144 atoms): 49 s on one H200.", "r²SCAN in our DFT code: both charges' relaxations, the points of both curves, and the searches for lower electronic states (145 atoms): 1,393 s on 32 vCPUs (AMD EPYC 9755).", "r²SCAN relaxation of the perfect supercell, and band edges in the primitive cell, in our DFT code (144 atoms): 20 s on 32 vCPUs (AMD EPYC)."]}